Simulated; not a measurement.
{"material": "amorphous Hf₇₂Sr₂₈ oxide", "nominal_atomic_percent": {"Hf": 26.47, "O": 63.24, "Sr": 10.29}, "how_its_cells_were_made": "The learned potential PET-MAD-S 1.6 cooled 6 melts of about 98 atoms (starting temperature 4300 to 4500 K) at 95 to 99 K/ps, with its pressure corrected to DFT's, to 45% of their starting temperature, and then to 300 K in a few ps. VASP, in r²SCAN+rVV10 without spin, then relaxed each glass's atoms and volume at 0 K. Springs kept the hot anions from pairing. So fast a quench leaves more disorder than a real glass has, and the composition may really crystallise or unmix.", "cells": 6, "density": {"method": "The volume that VASP's r²SCAN+rVV10 gave after the learned potential's quench.", "known_error": "It was 4% from the measured density (root mean square) in 45 oxide glasses and dense films.", "g_per_cm3": 7.87}, "thermal_conductivity": {"method": "Calculated by the harmonic theory of Allen and Feldman, in r²SCAN+rVV10 without spin, by our plane-wave PAW DFT code. That relaxed each cell's atoms again at its volume, to 0.003 eV/Å, and found its force constants by perturbation theory, at 500 eV and Γ. They were interpolated to 4×4×4 wavevectors, with the long-ranged forces of the Born charges. A mode's diffusivity sums its couplings to the others by the heat flux, and we gave that sum's delta function a Gaussian's standard deviation of 0.99 to 1 meV, which is four spacings of the lower half of the modes. The modes have Bose–Einstein statistics, and the structure is frozen at every temperature. Anharmonicity, the long free paths of sound waves, any electrons' heat and a film's interfaces are left out.", "known_error": "It usually reads low, and it failed its check on films. For about 55 bulk oxide glasses at room temperature, it gave a median 0.8 of the measured value, and 0.65 to 1.1 for eight in ten. About a quarter of those were measured as diffusivities, which we multiplied by our own heat capacities. For 19 oxide and nitride films the median was 0.8 too, but that range was 0.5 to 1.6, and it predicted the changes between one laboratory's films no better than assuming none. In–Zn and In–Ga–Zn oxides read 0.45 to 0.75, and no oxide of Hf or Zr could be checked. Other temperatures are nearly unchecked, and the cold values can be much lower still, as Si₃N₄'s was at 100 K.", "numerical_tests": "In tests on three to fourteen oxide cells each, other k-points, a higher cutoff or HSE06 moved the value at 300 K by under 2%. Twice the atoms moved Al₂O₃'s by 2%, and SiO₂'s by −1 ± 8%. VASP's force constants, with our own sum, agreed within 3% in two cells.", "at_300_k_w_per_m_k": 0.721, "its_standard_error_over_the_cells": 0.009, "by_cell_at_300_k_w_per_m_k": {"1": 0.754, "2": 0.724, "3": 0.696, "4": 0.693, "5": 0.73, "6": 0.732}, "thermal_diffusivity_at_300_k_mm2_per_s": 0.312, "by_temperature_w_per_m_k": {"100 K": 0.39, "150 K": 0.516, "200 K": 0.609, "250 K": 0.675, "300 K": 0.721, "400 K": 0.779, "500 K": 0.811, "600 K": 0.83}}, "minimum_thermal_conductivity": {"method": "Cahill and Pohl's formula, for comparison, with the speeds of sound from Voigt's averages of VASP's r²SCAN+rVV10 elastic constants. For those a learned potential proposed how the ions follow a strain.", "known_error": "For about 75 oxides and nitrides, the value at 300 K was a median 1.0 times the measured one, and 0.7 to 1.6 for eight in ten. Such cells' Young's moduli average about a fifth under the measured ones, so the speeds are probably a tenth low.", "longitudinal_and_transverse_speeds_km_per_s": [4.38, 2.24], "at_300_k_w_per_m_k": 0.78, "at_high_temperature_w_per_m_k": 0.85}, "thermodynamics": {"method": "Our harmonic sums over the same r²SCAN+rVV10 modes of our DFT code, at constant volume.", "known_error": "They weren't checked against measurements. They leave out anharmonicity, expansion, the glass transition and the configurational entropy.", "heat_capacity_j_per_g_k": {"100 K": 0.136, "150 K": 0.194, "200 K": 0.239, "250 K": 0.271, "300 K": 0.294, "400 K": 0.324, "500 K": 0.34, "600 K": 0.35}, "vibrational_entropy_at_300_k_j_per_k_and_mole_of_atoms": 22.4, "zero_point_energy_mev_per_atom": 62.3}, "vibrations": {"method": "Our sums over the same harmonic r²SCAN+rVV10 modes and Allen–Feldman diffusivities of our DFT code, with the cells pooled. A participation ratio is 1 where all atoms share a mode's energy equally.", "known_error": "They weren't checked against measurements. In four cells of various glasses, VASP's wavenumbers agreed within about 5 cm⁻¹ (root mean square). So small a cell describes the lowest band poorly, and overstates a localised mode's participation ratio.", "columns": ["per cent of the modes", "their mean diffusivity in mm²/s", "per cent of the conductivity at 300 K", "their mean participation ratio at Γ", "per cent of the infrared intensity at Γ, by the Born charges of every cell"], "by_wavenumber_per_cm": {"0 to 50": [2.6, 0.709, 7.6, 0.18, 0.2], "50 to 100": [10.1, 0.439, 18.1, 0.26, 1.0], "100 to 150": [11.8, 0.359, 16.8, 0.28, 1.9], "150 to 200": [10.0, 0.296, 11.5, 0.33, 3.4], "200 to 250": [8.4, 0.212, 6.6, 0.34, 5.6], "250 to 300": [6.5, 0.237, 5.5, 0.33, 12.4], "300 to 350": [6.7, 0.284, 6.4, 0.3, 15.8], "350 to 400": [6.4, 0.301, 6.0, 0.3, 11.8], "400 to 450": [6.4, 0.271, 5.1, 0.29, 11.2], "450 to 500": [6.5, 0.253, 4.5, 0.26, 11.2], "500 to 550": [6.3, 0.254, 4.0, 0.25, 8.8], "550 to 600": [5.4, 0.257, 3.2, 0.24, 6.8], "600 to 650": [3.7, 0.258, 1.9, 0.24, 4.1], "650 to 700": [2.8, 0.285, 1.4, 0.23, 2.2], "700 to 750": [3.1, 0.196, 1.0, 0.19, 1.6], "750 to 800": [2.4, 0.11, 0.4, 0.11, 1.3], "800 to 850": [0.7, 0.035, 0.0, 0.05, 0.5], "850 to 900": [0.1, 0.027, 0.0, 0.02, 0.2]}}, "dielectric_response": {"method": "Perturbation theory in r²SCAN+rVV10 by our DFT code, on a shifted 2×2×2 mesh, with the ions' part from the harmonic modes at Γ. One soft mode can dominate that part in a cell, so these are medians over every cell.", "known_error": "These weren't themselves checked against measurements. In 356 oxide cells both constants were a median 2% above those of a method in VASP, whose static constant erred by about 25% against measured oxides. That one was 1.6 to 1.8 times too high for five of nine films with much La or Zr, and only 0.4 to 0.6 of the four highest measured constants, those of Nb₂O₅, SrTa₂O₆, LaLuO₃ and a bismuth borate.", "electronic_dielectric_constant": 3.89, "static_dielectric_constant": 17.0, "mean_born_charges_e": {"Hf": 4.7, "O": -2.39, "Sr": 2.6}}, "run_times": ["r²SCAN+rVV10 relaxation, perturbation theory with a field and Allen–Feldman sums in our DFT code, 6 runs (98 to 100 atoms): 748 to 929 s each on 16 vCPUs (AMD EPYC)."]}